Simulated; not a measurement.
{"formula": "Cs2ReBrCl5", "space_group": "I4mm", "property": "band gap", "method": {"name": "HSE06, without phonons or spin–orbit coupling", "program": "dft", "known_error": "In our one test on a magnet of a 4d or 5d metal HSE06's gap was about 2 eV wider than the measured one, and in 44 magnetic insulators of 3d metals it missed by 0.7 eV on average."}, "notes": ["Whether the gap is direct is judged in the zone of the magnetic cell, which is twice as large as the crystal's primitive cell and folds its bands.", "Excitations within a partly filled d shell can absorb light far below this gap.", "Spin–orbit coupling, which is left out, may change this gap.", "The remaining notes are on the crystal's structure and ground state.", "The magnetic orders were compared without spin–orbit coupling, which is strong on Re, and can change which is lowest.", "r²SCAN+rVV10 can choose the wrong magnetic order, or give one to a crystal that really has none."], "values": {"band_gap_eV": 3.02, "gap_type": "indirect", "least_direct_gap_eV": 3.07, "band_gap_with_spin_orbit_eV": null}, "structure": {"cell": {"a": 7.301, "c": 10.128}, "sites": [["Cs", "4b", 0, 0.5, 0], ["Re", "2a", 0, 0, 0.2501], ["Br", "2a", 0, 0, 0.0013], ["Cl", "2a", 0, 0, 0.4841], ["Cl", "8c", 0.2295, 0.2295, 0.2498]], "relaxed_in": "r²SCAN+rVV10", "starting_structure": "a calculated one from the Alexandria database"}, "ground_state": {"method": "r²SCAN+rVV10", "program": "dft", "energy_above_hull_meV_per_atom": 2, "band_gap_eV": 1.92, "band_gap_with_spin_orbit_eV": 1.76, "magnetic_order": "antiferromagnetic"}, "notes_on_the_results": {"notes": ["HSE06 with spin–orbit coupling isn't set up here for magnets. The change that the coupling makes in r²SCAN+rVV10 would leave a gap of 2.86 eV, but what it does to this partly filled shell there needn't hold in HSE06."]}, "run_times": {"this_property": ["HSE06 single point with band energies (18 atoms, 18 k-points, bands at 5 k-points, spin-polarised): 62 s on 16 vCPUs (Intel Xeon)."]}}